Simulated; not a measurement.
{"formula": "NaTlPu2Cl8", "space_group": "P2/m", "property": "magnetic ground state among collinear orders", "method": {"name": "r²SCAN+U (U = 1 eV on Pu)", "program": "dft", "known_error": "Our tests don't give its error for the magnetic order of a compound of Np or Pu, and it can choose the wrong order, or give one to a crystal that really has none."}, "notes": ["The moments are spins alone, and a site's is that within a sphere whose radius is about 0.4 of its atom's shortest bond.", "The values with spin–orbit coupling rest on a further run, with no atom moved and the spins started along c. All the others leave it out. A small change in an actinide's spin doesn't show that the coupling matters little.", "The moments on plutonium are the spins alone, without the orbital moment, which opposes the spin and is usually as large or larger. The real moments on plutonium, and their order, may be quite different, or they may vanish. With five 5f electrons plutonium's real moment is about 1 μB at most, and with six it is zero, so a larger spin here doesn't mean a larger real moment.", "With spin–orbit coupling a gap in r²SCAN+U is usually too narrow, so it needn't be nearer the real one than the gap without."], "caution": "Some of these results are doubtful; see the notes after them.", "structure": {"cell": {"a": 6.619, "b": 8.678, "c": 6.674, "beta": 93.46}, "sites": [["Na", "1a", 0, 0, 0], ["Tl", "1b", 0, 0.5, 0], ["Pu", "2l", 0.5, 0.244, 0.5], ["Cl", "2m", 0.2795, 0, 0.6482], ["Cl", "2n", 0.2826, 0.5, 0.6249], ["Cl", "4o", 0.2566, 0.2254, 0.1666]], "relaxed_in": "r²SCAN+U (U = 1 eV on Pu)", "starting_structure": "a calculated one from the Alexandria database"}, "values": {"magnetic_order": "antiferromagnetic", "kind_of_order_is_decided_in_this_method": true, "net_moment_μB_per_formula_unit": 0.0, "site_moments_μB": {"Pu": [4.7, -4.7]}, "with_spin_orbit": {"sizes_of_spin_moments_μB": {"Pu": 4.53}}, "without_it_on_the_same_k_points": {"sizes_of_spin_moments_μB": {"Pu": 4.7}}, "list_of_orders": [{"order": "spins opposed in all of the Pu–Pu pairs at 4.24 Å, all at 4.44 Å, all at 6.62 Å and none at 6.67 Å", "energy_meV_per_magnetic_atom": -0.6}, {"order": "spins opposed in all of the Pu–Pu pairs at 4.24 Å, all at 4.44 Å, none at 6.62 Å and all at 6.67 Å", "energy_meV_per_magnetic_atom": -0.6}, {"order": "spins opposed in all of the Pu–Pu pairs at 4.24 Å, all at 4.44 Å, all at 6.62 Å and all at 6.67 Å", "energy_meV_per_magnetic_atom": -0.6}, {"order": "the ground state's order (spins opposed in all of the Pu–Pu pairs at 4.24 Å, all at 4.44 Å, none at 6.62 Å and none at 6.67 Å)", "energy_meV_per_magnetic_atom": -0.5}, {"order": "parallel spins", "energy_meV_per_magnetic_atom": 0}]}, "ground_state": {"method": "r²SCAN+U", "program": "dft", "energy_above_hull_meV_per_atom": 62}, "notes_on_the_results": {"notes": ["By their coarse meshes of k-points, the list's energies can be several meV off.", "The lowest orders that were compared lie within 1 meV per magnetic atom of each other, so in this method the crystal would order only below about 10 K, if at all, unless other pairs of spins couple more strongly.", "Spins are opposed in all of the Pu–Pu pairs at 4.24 Å and in all at 4.44 Å. The spins form alternating (010) layers, 4.2 to 4.4 Å apart.", "This is the lowest state found from 16 collinear starts. The list's distances and energies, per Pu, are from rougher runs with fewer k-points, on the structure relaxed from parallel spins. With the full k-points, and relaxed only where that promised a gain, this state lies 0.6 meV per Pu below parallel spins. Relaxing this order promised next to no gain, so its structure is the one to which the parallel start relaxed. The order that is lowest in the list has no final run to set against this one, so the pattern of the opposed spins is in doubt. The list leaves out further states, from −0.4 up.", "The electrons with a U may settle in several states, and this is the lowest that a search found in this cell."]}}